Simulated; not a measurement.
{"formula": "Sc2HfZnN", "space_group": "P4/mmm", "property": "relaxed structure and formation energy", "method": {"name": "r²SCAN", "program": "dft", "known_error": "On compounds other than oxides and halides in our tests, it missed measured formation enthalpies by 0.06 eV per atom and volumes by 1.6% on average. Its competing phases and elements may have used any of our builds. Put on one zero, their energies agreed within 0.13 meV per atom in nine of ten, but about one magnetic run in fifty ended in another state."}, "notes": ["A learned potential took the relaxation's first steps, and DFT finished it. No distortion of lower symmetry was looked for, except any that an order of spins or orbitals brings, so the crystal may be unstable against one.", "The values with spin–orbit coupling rest on a further run, with no atom moved. All the others leave it out.", "The hull is built from a list of measured and predicted phases of these elements, in the same method. Most of those were relaxed by a learned potential and then loosely by DFT, which in a few left the potential's cell as it was.", "In our tests the cohesive energies of 22 transition metals missed by 0.4 eV per atom on average, and a compound carries its elements' errors in proportion.", "The states at the Fermi level are averaged over about 0.1 eV.", "Our list of phases has no other structure of this formula, so none was compared."], "values": {"formation_energy_eV_per_atom": -1.018, "energy_above_hull_meV_per_atom": 49, "cohesive_energy_eV_per_atom": 5.15, "band_gap_eV": 0.0, "states_at_fermi_level_per_eV_per_atom": 0.37, "unenhanced_sommerfeld_coefficient_mJ_per_K2_per_mol_of_atoms": 0.86, "density_g_per_cm3": 6.93, "volume_Å3_per_atom": 16.67, "magnetic_order": "none", "formation_energy_with_spin_orbit_eV_per_atom": -1.017, "band_gap_with_spin_orbit_eV": 0.0, "states_at_fermi_level_with_spin_orbit_per_eV_per_atom": 0.37, "dimensions_of_bonding": 3, "is_polar": false, "nearest_neighbours_Å": {"Sc–N": 2.18, "Hf–N": 2.19, "Hf–Zn": 3.08}, "neighbours": {"Sc": "2 N at 2.18 Å (180° apart), 4 Sc at 3.08 Å, 4 Hf at 3.09 Å and 4 Zn at 3.09 Å", "Hf": "2 N at 2.19 Å (180° apart), 4 Zn at 3.08 Å and 8 Sc at 3.09 Å", "Zn": "4 Hf at 3.08 Å and 8 Sc at 3.09 Å [cuboctahedron]", "N": "4 Sc at 2.18 Å and 2 Hf at 2.19 Å [NSc₄Hf₂ octahedron]"}, "lowest_mixture_of_other_formulas": [{"formula": "Sc3ZnN", "space_group": "R-3c", "share_of_atoms": 0.667, "formation_energy_eV_per_atom": -1.109, "structure_is_from": "OQMD"}, {"formula": "Hf3ZnN", "space_group": "Cmcm", "share_of_atoms": 0.333, "formation_energy_eV_per_atom": -0.98, "structure_is_from": "the Materials Project"}], "energy_above_that_mixture_meV_per_atom": 49}, "structure": {"cell": {"a": 4.359, "c": 4.387}, "sites": [["Sc", "2e", 0, 0.5, 0.5], ["Hf", "1a", 0, 0, 0], ["Zn", "1c", 0.5, 0.5, 0], ["N", "1b", 0, 0, 0.5]], "relaxed_in": "r²SCAN", "before_relaxation": {"source": "a calculated one from the Alexandria database", "space_group": "P4/mmm", "cell": {"a": 4.373, "c": 4.393}, "sites": [["Sc", "2e", 0, 0.5, 0.5], ["Hf", "1a", 0, 0, 0], ["Zn", "1c", 0.5, 0.5, 0], ["N", "1b", 0, 0, 0.5]]}}, "notes_on_the_results": {"notes": ["The formation energy is relative to hcp Sc (ferromagnetic in r²SCAN, unlike the real metal; the moments lower that metal by about 40 meV per Sc atom), hcp Hf, hcp Zn and N₂ molecules.", "No lower state came from starting with parallel spins."]}, "run_times": {"relaxation_and_ground_state": ["The learned potential PET-MAD, first guess at the structure, which DFT may not use (5 atoms): 11 s on 4 vCPUs (Intel Xeon).", "r²SCAN single point, 5 runs (5 atoms): from 6 s (360 k-points, light settings) to 11 s (1,008 k-points) on 4 vCPUs (AMD EPYC), summing to 44 s.", "r²SCAN relaxation (5 atoms, 432 k-points, 5 steps): 14 s on 4 vCPUs (AMD EPYC).", "r²SCAN single point with band energies (5 atoms, 588 k-points, bands at 249 k-points): 13 s on 4 vCPUs (AMD EPYC).", "r²SCAN single point with density of states (5 atoms, 250 k-points, 2,000-point k-mesh for the density of states): 15 s on 4 vCPUs (AMD EPYC).", "r²SCAN+SOC single point with density of states (5 atoms, 250 k-points, 2,000-point k-mesh for the density of states): 20 s on 16 vCPUs (AMD EPYC).", "Together these used 12 vCPU-minutes."]}}